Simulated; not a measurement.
{"series": "W(N(CH3)2)2* + H* → W(N(CH3)2)* + HN(CH3)2*, on the clean faces of conductors", "what_changes": "the face", "about": "These values are gathered from the members' own records, and the series may have further members that aren't given here. A pair of members is compared in the methods that have both. The methods disagree on it if two put it in opposite orders, each by more than any stated margin, and it's otherwise too close to tell if one is within that margin. Signs are counted likewise. A percentage is null where the mean size is within the margin. Agreement between methods doesn't show that they're right.", "quantities": [{"quantity": "the reaction's energy, in eV", "methods_and_checks": ["Plane-wave PAW DFT. rev-vdW-DF2 made the structures and vibrations, from starts that learned potentials proposed, and r²SCAN+rVV10, optB88-vdW and RPBE are single points on those structures. optB88-vdW is close kin to rev-vdW-DF2, so their agreement shows little, and RPBE has no dispersion, so it binds large fragments too weakly. A star marks what is adsorbed. Each fragment is alone in its cell on a clean face, where a film that grows is crowded and rough. Energies are electronic, with no zero-point energy unless they say so. Against 9 binding energies of H, O and small molecules on Ru, Rh and Ir, derived from measurements, the mean absolute error was 0.33 eV (29% of the mean size) in rev-vdW-DF2, 0.49 (43%) in r²SCAN+rVV10, 0.33 (29%) in optB88-vdW and 0.29 (25%) in RPBE. In rev-vdW-DF2, all of them were too strong. RPBE's error is mostly that of NH₃ and two alkanes, which it binds too weakly or not at all. In rev-vdW-DF2, 7 differences between them of over 0.2 eV (0.61 on average) were 25% off, and 100% had the right sign. So rev-vdW-DF2 missed our pass mark (0.2 eV and 25%, with differences under 50% off and 85% right in sign). Trends between faces are barely tested. No measured case had a halogen, a precursor or a large ligand, or was on Mo or a compound. In all 26 whole reactions that were checked against tabulated enthalpies (of metal halides, carbonyls and RuO₄), all four methods put the way from the gaseous precursor to the film too far uphill, by a mean 1.6 to 1.9 eV a molecule (47% to 57% of the mean size). Their spread doesn't show this error, and how it's shared among the steps is unknown."], "members": [{"member": "W(110)", "rev-vdW-DF2": 1.6, "r²SCAN+rVV10": 1.8, "optB88-vdW": 1.58, "RPBE": 1.4}, {"member": "tetragonal WSi₂(112)", "rev-vdW-DF2": 0.43, "r²SCAN+rVV10": 0.48, "optB88-vdW": 0.47, "RPBE": -0.03}], "agreement": {"margin": 0.05, "all methods but RPBE": {"on_each_member's_sign": {"agree": 2, "disagree": 0}, "on_each_pair's_order": {"agree": 1, "disagree": 0}}, "all methods": {"on_each_member's_sign": {"agree": 1, "disagree": 0, "too_close_to_tell": 1}, "on_each_pair's_order": {"agree": 1, "disagree": 0}}, "r²SCAN+rVV10 against rev-vdW-DF2": {"on_each_member's_sign": {"agree": 2, "disagree": 0}, "on_each_pair's_order": {"agree": 1, "disagree": 0}, "mean_difference": 0.125, "mean_absolute_difference_as_percent_of_the_mean_size": 12.3, "mean_absolute_difference_in_changes_between_members_as_percent_of_their_mean_size": 12.8}, "optB88-vdW against rev-vdW-DF2": {"on_each_member's_sign": {"agree": 2, "disagree": 0}, "on_each_pair's_order": {"agree": 1, "disagree": 0}, "mean_difference": 0.01, "mean_absolute_difference_as_percent_of_the_mean_size": 3.0, "mean_absolute_difference_in_changes_between_members_as_percent_of_their_mean_size": 5.1}, "RPBE against rev-vdW-DF2": {"on_each_member's_sign": {"agree": 1, "disagree": 0, "too_close_to_tell": 1}, "on_each_pair's_order": {"agree": 1, "disagree": 0}, "mean_difference": -0.33, "mean_absolute_difference_as_percent_of_the_mean_size": 32.5, "mean_absolute_difference_in_changes_between_members_as_percent_of_their_mean_size": 22.2}}}, {"quantity": "the barrier, as the rise from the reactants to the highest of them, the top and the products, in eV", "methods_and_checks": ["Plane-wave PAW DFT. rev-vdW-DF2 made the structures and vibrations, from starts that learned potentials proposed, and r²SCAN+rVV10, optB88-vdW and RPBE are single points on those structures. optB88-vdW is close kin to rev-vdW-DF2, so their agreement shows little, and RPBE has no dispersion, so it binds large fragments too weakly. A star marks what is adsorbed. Each fragment is alone in its cell on a clean face, where a film that grows is crowded and rough. Energies are electronic, with no zero-point energy unless they say so. Against 15 barriers of small molecules on Ru, Rh, Ir and NiAl, derived from measurements (three are those of functionals that match molecular beams, one of them RPBE), the mean absolute error was 0.41 eV (46% of the mean size) in rev-vdW-DF2, 0.50 (55%) in r²SCAN+rVV10, 0.35 (39%) in optB88-vdW and 0.16 (18%) in RPBE. On average rev-vdW-DF2 put the 7 from the gas 0.56 eV (77%) too low, the 5 splittings on the surface 0.29 eV (31%) too low and the 3 recombinations 0.28 eV (22%) too high. In rev-vdW-DF2, 29 differences between them of over 0.2 eV (0.87 on average) were 58% off, and 86% had the right sign. So rev-vdW-DF2 missed our pass mark (0.2 eV and 25%, with differences under 50% off and 85% right in sign). RPBE met it. Trends between faces are barely tested. No measured case had a halogen, a precursor or a large ligand, or was on Mo or a silicide. In all 26 whole reactions that were checked against tabulated enthalpies (of metal halides, carbonyls and RuO₄), all four methods put the way from the gaseous precursor to the film too far uphill, by a mean 1.6 to 1.9 eV a molecule (47% to 57% of the mean size). Their spread doesn't show this error, and how it's shared among the steps is unknown."], "members": [{"member": "W(110)", "note": "In DFT a rough band between a minimum of the reactants and one of the products showed no saddle above both, so the top is the highest minimum on it.", "rev-vdW-DF2": 2.1, "r²SCAN+rVV10": 2.32, "optB88-vdW": 2.07, "RPBE": 1.98}, {"member": "tetragonal WSi₂(112)", "note": "On the lowest proposed path DFT couldn't converge this step's saddle, so the barrier is only an estimate, which may be too high or too low.", "rev-vdW-DF2": 1.48, "r²SCAN+rVV10": 1.65, "optB88-vdW": 1.49, "RPBE": 1.27}], "agreement": {"margin": 0.05, "all methods but RPBE": {"on_each_member's_sign": {"agree": 2, "disagree": 0}, "on_each_pair's_order": {"agree": 1, "disagree": 0}}, "all methods": {"on_each_member's_sign": {"agree": 2, "disagree": 0}, "on_each_pair's_order": {"agree": 1, "disagree": 0}}, "r²SCAN+rVV10 against rev-vdW-DF2": {"on_each_member's_sign": {"agree": 2, "disagree": 0}, "on_each_pair's_order": {"agree": 1, "disagree": 0}, "mean_difference": 0.195, "mean_absolute_difference_as_percent_of_the_mean_size": 10.9, "mean_absolute_difference_in_changes_between_members_as_percent_of_their_mean_size": 8.1}, "optB88-vdW against rev-vdW-DF2": {"on_each_member's_sign": {"agree": 2, "disagree": 0}, "on_each_pair's_order": {"agree": 1, "disagree": 0}, "mean_difference": -0.01, "mean_absolute_difference_as_percent_of_the_mean_size": 1.1, "mean_absolute_difference_in_changes_between_members_as_percent_of_their_mean_size": 6.5}, "RPBE against rev-vdW-DF2": {"on_each_member's_sign": {"agree": 2, "disagree": 0}, "on_each_pair's_order": {"agree": 1, "disagree": 0}, "mean_difference": -0.165, "mean_absolute_difference_as_percent_of_the_mean_size": 9.2, "mean_absolute_difference_in_changes_between_members_as_percent_of_their_mean_size": 14.5}}}]}